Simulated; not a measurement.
{"material": "amorphous SiO₂/largely crystalline HfO₂ with an oxide layer of 75% Gd and 25% Zr", "family": "dipole layers between amorphous silica and largely crystalline hafnia", "design": {"dopant": "Zr", "codopant": "Gd", "share": 75}, "added_cations_1e14_per_cm2": {"Gd": 5.44, "Zr": 1.81}, "method": "Learned potentials made this structure. NEP89 quenched the two films, and PET-MAD relaxed them, and then, with every mass set to 25 u, melted the middle of the stack at 5000 K, held it at 3200 K for 4.5 ps, cooled it to 1400 K in 9 ps and then to 100 K, and relaxed it. r²SCAN in VASP at 420 eV (PAW, Γ point, dipole correction) then relaxed it for up to 12 steps, towards 0.12 eV/Å. Atoms tagged 0 stayed where the potentials put them, and those tagged 2 moved as one body. A threshold shift is the vacuum step of a blank, which is the same stack with a layer of HfO₂, less this stack's. The learned potential is poor for open 4f shells, so it melted Y in place of Gd, and only the DFT relaxation tells the two apart. There Gd is trivalent, with its 4f electrons held in the core, so their levels are left out of the gap. Our DFT code has no PAW file of Eu, Gd or Yb with 4f in the core, so VASP calculated these cells. The undoped ones are our DFT code's.", "check_against_measurements": "This method missed its check: for six elements, differences between mean shifts were 0.32 V off, where 0.25 was allowed and predicting no change gives 0.44. That supports a large change's direction, and not its size. The other quantities are unchecked. Measured with Gd alone, in other stacks: about −0.35 V from a cap of unknown dose, though +0.11 V without the gate's silicon overlayer (Caraveo-Frescas et al., Applied Physics Letters, 2012). No measured shift was compared for Zr.", "limits": "There is no silicon channel, gate metal or fixed charge, and the layer was put at the interface by hand. The potentials have no explicit long-range electrostatics. PET-MAD's energies favour large dipoles more than r²SCAN's do, so it probably exaggerates differences between layers. The slab's free faces can set its gap. The melt's height is fixed by an assumed volume for each oxide, which the added thickness mostly repeats.", "note": "This is one small glass. Its step scatters from glass to glass by 0.6 to 1.2 V, depending on the layer, so only the mean of many is a prediction. A state's shares are of its weight inside VASP's PAW spheres, and another division would give other shares.", "zero_of_the_shifts": "The blank only adds HfO₂ to HfO₂, which should shift nothing, yet its vacuum step lies 0.26 ± 0.05 V from that of the stack with no layer, for an unknown cause. So the zero of these shifts is unsure by about that much, and those from the blank were mostly more negative than the measured ones. This layer's mean shift is negative from the blank and positive from the stack with no layer, so the calculation doesn't show which way it moves a threshold.", "threshold_shift_of_all_cells_V": {"mean": -0.244, "standard_error": 0.07, "cells": 128, "mean_from_the_stack_with_no_layer": 0.021}, "r2SCAN": {"vacuum_step_hafnia_less_silica_eV": -1.71, "slab_gap_eV": 4.01, "highest_filled_state_shares": {"O": 0.9, "Si": 0.0, "Hf": 0.03, "Gd": 0.07, "Zr": 0.0}, "lowest_empty_state_shares": {"O": 0.13, "Si": 0.0, "Hf": 0.3, "Gd": 0.11, "Zr": 0.45}, "threshold_shift_V": 0.683, "largest_force_left_eV_per_angstrom": 0.25, "dopants": {"Gd": {"effective_coordination_number": 5.33, "oxygen_bond_angstrom": 2.275, "share_of_its_oxygens_on_Si": 0.24, "share_of_its_oxygens_on_Hf": 0.72}, "Zr": {"effective_coordination_number": 4.28, "oxygen_bond_angstrom": 2.03, "share_of_its_oxygens_on_Si": 0.12, "share_of_its_oxygens_on_Hf": 0.62}}, "Si_O_Si_bridges": 44, "oxygens_on_one_Si": 8, "O_O_bonds": 0}, "structure_from_the_learned_potentials": {"cell_angstrom": [10.5, 10.5, 29.0], "elements": "O Si O Si O O O O O O Si O Si O O O O Si O Si O O O Si O O Si O O O O Si Si Si O O Si O Si O O O O O O O Si Si Si O Si O Si Si O Si O O O O Si O Si Si O O O O O O Si O O Hf O O O O O O O Hf O O Hf O O Hf Hf Hf Hf O O O O O Hf O O O O O Hf O Hf Hf Hf O Hf O Hf Hf O O O Hf O Hf Hf O O O O Hf O O O O O O Hf O O Hf O O Hf O O Hf Hf O O O O Gd O O Gd O O O O O Gd Gd O O O O Gd Gd Zr Zr O", "tags": "100011000101101101011011100110011111000111001110001001111000010000000100112112122211122211122211212112212121122112112112212212222112221121122211111111111111111111111", "positions_angstrom": [[0.944, 3.224, 10.288], [8.499, 0.38, 6.341], [6.005, 5.307, 7.933], [9.253, 5.872, 6.876], [8.617, 2.558, 11.092], [7.278, 3.723, 9.258], [2.183, 1.842, 8.122], [8.112, 10.235, 7.784], [0.698, 2.908, 6.201], [6.22, 9.293, 9.637], [9.8, 2.844, 7.048], [10.319, 7.427, 10.643], [1.017, 1.98, 9.285], [5.594, 0.103, 7.314], [6.149, 1.964, 11.728], [0.815, 0.861, 12.722], [1.512, 9.627, 7.79], [7.066, 8.958, 11.015], [10.091, 1.973, 8.385], [9.074, 6.817, 9.814], [4.86, 3.847, 10.155], [7.318, 10.379, 5.329], [6.892, 1.21, 9.402], [5.558, 3.488, 11.617], [7.91, 10.368, 11.377], [7.854, 5.862, 6.044], [1.434, 7.113, 6.027], [2.874, 9.766, 11.855], [2.811, 8.228, 9.743], [1.994, 0.681, 5.761], [9.397, 4.352, 7.414], [2.929, 8.225, 11.361], [2.036, 0.656, 11.691], [3.248, 2.936, 13.232], [10.126, 8.344, 13.358], [6.343, 8.672, 12.436], [5.011, 2.874, 6.126], [5.503, 6.865, 5.826], [4.252, 7.87, 5.834], [7.844, 7.629, 10.498], [1.802, 7.395, 12.152], [1.368, 0.669, 10.202], [9.069, 6.907, 8.139], [4.816, 9.271, 5.118], [3.556, 2.217, 14.608], [6.914, 4.425, 11.73], [8.028, 4.049, 10.601], [2.5, 8.381, 8.182], [2.096, 2.129, 6.517], [8.59, 2.023, 6.318], [5.29, 7.571, 13.079], [5.71, 4.23, 5.545], [5.738, 3.947, 8.809], [0.196, 7.258, 12.25], [9.066, 5.242, 10.358], [7.428, 1.363, 10.908], [4.593, 3.85, 12.835], [1.685, 7.072, 7.646], [0.053, 6.23, 5.908], [9.991, 10.393, 6.035], [1.025, 9.971, 6.26], [9.764, 2.436, 14.144], [6.66, 10.376, 8.496], [6.28, 5.552, 6.332], [3.852, 8.416, 7.3], [5.303, 1.534, 5.244], [3.381, 3.003, 6.092], [5.571, 2.79, 7.67], [1.128, 8.597, 5.432], [3.099, 1.873, 11.974], [5.718, 0.02, 5.691], [2.946, 6.941, 5.341], [0.98, 2.688, 19.524], [3.539, 7.035, 16.005], [6.456, 9.352, 22.062], [4.449, 7.886, 14.456], [1.143, 7.854, 19.093], [6.453, 4.105, 22.064], [8.255, 2.666, 16.92], [8.206, 3.779, 23.875], [8.206, 9.03, 23.876], [4.704, 5.219, 22.357], [4.832, 0.53, 16.543], [1.233, 0.247, 20.341], [10.005, 1.21, 19.724], [9.954, 9.353, 22.059], [1.212, 1.337, 23.822], [8.204, 10.468, 22.349], [1.283, 4.237, 18.059], [2.693, 1.499, 19.713], [1.146, 9.067, 17.26], [9.958, 1.378, 21.868], [4.706, 1.337, 23.822], [2.952, 4.106, 22.064], [1.678, 7.481, 15.761], [10.222, 10.415, 18.201], [4.706, 10.467, 22.35], [3.459, 8.412, 17.393], [1.203, 3.777, 23.882], [0.601, 4.934, 16.122], [6.363, 5.766, 18.271], [6.455, 6.629, 21.873], [2.954, 7.883, 23.454], [9.866, 8.275, 16.622], [2.954, 2.63, 23.449], [4.661, 4.571, 18.255], [9.955, 2.632, 23.45], [3.198, 3.045, 18.234], [9.743, 3.409, 15.788], [1.2, 9.03, 23.876], [1.205, 5.217, 22.357], [10.002, 6.636, 19.775], [5.972, 3.122, 18.735], [2.957, 1.383, 21.862], [8.46, 7.895, 19.385], [2.91, 6.909, 19.729], [4.7, 3.777, 23.878], [6.518, 7.169, 19.653], [4.785, 9.826, 18.192], [9.958, 4.102, 22.063], [8.198, 1.34, 23.82], [1.325, 5.498, 20.218], [1.211, 6.589, 23.826], [1.203, 10.469, 22.349], [4.842, 5.287, 16.16], [2.959, 6.633, 21.87], [2.953, 9.357, 22.067], [9.954, 6.629, 21.872], [8.206, 6.589, 23.828], [8.459, 2.607, 19.766], [6.732, 1.541, 19.796], [6.453, 1.379, 21.864], [4.706, 9.026, 23.876], [6.456, 7.881, 23.454], [6.293, 8.483, 18.055], [6.761, 0.525, 18.094], [9.955, 7.885, 23.452], [4.456, 5.381, 20.102], [8.168, 5.569, 20.296], [6.453, 2.632, 23.447], [8.207, 5.219, 22.355], [4.705, 6.586, 23.832], [0.768, 2.611, 16.907], [4.722, 0.572, 19.965], [2.878, 5.739, 17.944], [0.248, 3.53, 12.297], [6.437, 2.916, 14.856], [2.7, 0.178, 18.212], [8.325, 9.397, 17.72], [8.226, 0.129, 20.252], [10.307, 5.816, 12.924], [8.063, 0.06, 15.578], [9.982, 5.174, 18.398], [6.15, 6.268, 13.501], [2.666, 1.45, 16.294], [10.199, 6.661, 15.132], [4.279, 7.446, 11.81], [8.341, 5.11, 15.5], [4.573, 8.072, 19.861], [1.992, 3.908, 13.331], [10.081, 10.491, 14.239], [7.97, 4.274, 18.498], [6.419, 4.856, 14.86], [6.741, 1.385, 16.114], [1.212, 10.373, 15.723]]}, "structure_after_r2SCAN": {"cell_angstrom": [10.5, 10.5, 29.0], "elements": "O Si O Si O O O O O O Si O Si O O O O Si O Si O O O Si O O Si O O O O Si Si Si O O Si O Si O O O O O O O Si Si Si O Si O Si Si O Si O O O O Si O Si Si O O O O O O Si O O Hf O O O O O O O Hf O O Hf O O Hf Hf Hf Hf O O O O O Hf O O O O O Hf O Hf Hf Hf O Hf O Hf Hf O O O Hf O Hf Hf O O O O Hf O O O O O O Hf O O Hf O O Hf O O Hf Hf O O O O Gd O O Gd O O O O O Gd Gd O O O O Gd Gd Zr Zr O", "tags": "100011000101101101011011100110011111000111001110001001111000010000000100112112122211122211122211212112212121122112112112212212222112221121122211111111111111111111111", "positions_angstrom": [[0.991, 3.271, 10.214], [8.499, 0.38, 6.341], [6.005, 5.307, 7.933], [9.253, 5.872, 6.876], [8.667, 2.566, 11.019], [7.283, 3.718, 9.241], [2.183, 1.842, 8.122], [8.112, 10.235, 7.784], [0.698, 2.908, 6.201], [6.266, 9.283, 9.638], [9.8, 2.844, 7.048], [10.426, 7.414, 10.534], [1.02, 1.987, 9.265], [5.594, 0.103, 7.314], [6.196, 2.0, 11.699], [0.948, 0.973, 12.703], [1.512, 9.627, 7.79], [7.131, 8.994, 11.008], [10.091, 1.973, 8.385], [9.122, 6.834, 9.791], [4.879, 3.881, 10.16], [7.318, 10.379, 5.329], [6.883, 1.21, 9.394], [5.631, 3.528, 11.586], [7.982, 10.41, 11.362], [7.854, 5.862, 6.044], [1.434, 7.113, 6.027], [2.986, 9.841, 11.805], [2.819, 8.256, 9.732], [1.994, 0.681, 5.761], [9.397, 4.352, 7.414], [2.983, 8.291, 11.333], [2.133, 0.719, 11.646], [3.36, 2.969, 13.146], [10.027, 8.363, 13.156], [6.35, 8.788, 12.409], [5.011, 2.874, 6.126], [5.503, 6.865, 5.826], [4.252, 7.87, 5.834], [7.94, 7.668, 10.54], [1.84, 7.512, 12.151], [1.39, 0.696, 10.197], [9.069, 6.907, 8.139], [4.816, 9.271, 5.118], [3.806, 2.19, 14.453], [6.992, 4.446, 11.705], [8.081, 4.06, 10.55], [2.5, 8.381, 8.182], [2.096, 2.129, 6.517], [8.59, 2.023, 6.318], [5.314, 7.653, 13.01], [5.71, 4.23, 5.545], [5.738, 3.947, 8.809], [0.245, 7.29, 12.146], [9.104, 5.257, 10.308], [7.47, 1.392, 10.873], [4.665, 3.967, 12.785], [1.685, 7.072, 7.646], [0.053, 6.23, 5.908], [9.991, 10.393, 6.035], [1.025, 9.971, 6.26], [9.661, 2.433, 13.909], [6.66, 10.376, 8.496], [6.28, 5.552, 6.332], [3.852, 8.416, 7.3], [5.303, 1.534, 5.244], [3.381, 3.003, 6.092], [5.571, 2.79, 7.67], [1.128, 8.597, 5.432], [3.207, 1.95, 11.856], [5.718, 0.02, 5.691], [2.946, 6.941, 5.341], [0.872, 2.848, 19.249], [3.35, 7.066, 15.8], [6.318, 9.526, 21.664], [4.422, 7.927, 14.354], [0.994, 7.998, 18.843], [6.315, 4.28, 21.665], [8.1, 2.55, 16.653], [8.068, 3.954, 23.476], [8.068, 9.205, 23.477], [4.566, 5.394, 21.959], [4.641, 0.39, 16.191], [1.084, 0.412, 19.964], [9.881, 1.405, 19.338], [9.816, 9.528, 21.661], [1.074, 1.511, 23.424], [8.066, 10.643, 21.951], [1.131, 4.325, 17.763], [2.566, 1.616, 19.361], [0.988, 9.15, 17.036], [9.82, 1.553, 21.47], [4.568, 1.511, 23.423], [2.814, 4.281, 21.666], [1.518, 7.525, 15.527], [10.126, 10.551, 17.874], [4.568, 10.642, 21.952], [3.268, 8.378, 17.256], [1.065, 3.952, 23.484], [0.474, 4.87, 15.813], [6.152, 5.893, 17.902], [6.317, 6.804, 21.474], [2.816, 8.057, 23.055], [9.728, 8.307, 16.485], [2.816, 2.805, 23.051], [4.498, 4.66, 17.927], [9.817, 2.807, 23.052], [3.044, 3.13, 17.901], [9.56, 3.344, 15.57], [1.062, 9.205, 23.478], [1.067, 5.392, 21.958], [9.85, 6.783, 19.407], [5.81, 3.236, 18.363], [2.819, 1.558, 21.464], [8.287, 8.024, 19.128], [2.788, 7.063, 19.353], [4.562, 3.952, 23.479], [6.364, 7.261, 19.314], [4.63, 9.878, 17.928], [9.82, 4.277, 21.665], [8.06, 1.515, 23.421], [1.188, 5.64, 19.838], [1.073, 6.764, 23.428], [1.066, 10.644, 21.95], [4.642, 5.273, 15.857], [2.821, 6.808, 21.471], [2.815, 9.532, 21.669], [9.816, 6.803, 21.474], [8.069, 6.763, 23.429], [8.317, 2.763, 19.37], [6.608, 1.695, 19.414], [6.315, 1.554, 21.465], [4.568, 9.201, 23.477], [6.318, 8.055, 23.056], [6.134, 8.561, 17.748], [6.501, 0.622, 17.765], [9.817, 8.06, 23.053], [4.314, 5.526, 19.747], [8.018, 5.688, 19.9], [6.315, 2.806, 23.049], [8.069, 5.393, 21.956], [4.567, 6.761, 23.433], [0.555, 2.607, 16.72], [4.571, 0.7, 19.644], [2.719, 5.81, 17.609], [0.31, 3.585, 12.23], [6.467, 2.955, 14.578], [2.572, 0.251, 17.893], [8.169, 9.548, 17.493], [8.104, 0.292, 19.839], [10.378, 5.838, 12.804], [7.872, 0.046, 15.246], [9.866, 5.34, 18.027], [6.237, 6.382, 13.364], [2.499, 1.485, 15.962], [9.994, 6.67, 15.006], [4.329, 7.483, 11.728], [8.157, 5.076, 15.476], [4.455, 8.203, 19.586], [2.078, 3.885, 13.329], [9.958, 10.495, 13.974], [7.816, 4.431, 18.027], [6.262, 4.874, 14.644], [6.505, 1.337, 15.746], [1.076, 10.372, 15.456]]}, "run_times": ["melt and quench of 2 cells with the learned potential PET-MAD, 64 runs (165 atoms): 2,067 to 12,737 s each on 4 vCPUs (AMD EPYC, Intel Xeon).", "r²SCAN relaxation in VASP, 128 runs (165 atoms): 1,001 to 4,158 s each on 16 vCPUs (AMD EPYC, Intel Xeon).", "HSE06 single point in VASP, 4 runs (165 atoms): 1,374 to 1,859 s each on 16 vCPUs (AMD EPYC, Intel Xeon)."]}